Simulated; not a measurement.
{"material": "bilayer ZrNI", "family": "bilayers of layered halides, oxides and other crystals", "design": {"layer": "ZrNI"}, "joint": "bilayer ZrNI", "method": "Two layers in vacuum, at 0 K, with their atoms and lattice relaxed in r²SCAN+rVV10 (PAW, 500 eV, and 700 eV for the lattice). They are also pressed up to 1.2 Å closer and relaxed again, and the lower minimum is kept. Stiffnesses are those between the layers' centres of mass, with each plane of atoms free to move as a whole, and that for shear is the mean of two directions. The parted layers keep the joint's lattice. Where a crystal has two unlike gaps that alternate, only one is calculated. Band gaps are found on a k-mesh, where any spin–orbit shift is r²SCAN's, and any shift to HSE06 is interpolated from a mesh that may be coarser. Energies and forces have no spin–orbit coupling or dipole correction. No other stacking, magnetic order or charge-density wave is sought.", "check_against_measurements": {"summary": "The gap was compared with those of 43 bulk crystals (Crystallography Open Database), 36 of them with halogens outermost. On the 40 that gave a value it was 0.02 Å too wide on average, and 0.11 Å off in a change between two of them, against 1.0 Å for predicting none. Only three had gaps under 2 Å, which came out about 0.16 Å too narrow, and without them the error is 0.09 Å against 0.46. All but one had at most 8 atoms in a layer's cell, as only half of the list does. The comparison leaves out hydroxides, which are unchecked, and five layers with pnictogens outermost that had been compared earlier, one of which was 1.1 Å wider than its bulk crystal. The stiffnesses were compared with 13 crystals' each, nearly all from a bulk crystal's elastic constants or vibrations, which needn't be a bilayer's. A change in the shear stiffness was off by a factor of 2.3, against 2.7 for predicting none, and one in the normal stiffness by a factor of 2.6, which is no better than predicting none. Without that same pnictogen the factors are 1.5 and 1.9. The work of separation is unchecked.", "properties": {"gap between the layers": {"bar": "met", "least_change_taken_as_resolved": "0.35 Å"}}, "failed": {"normal stiffness": "an error in a change of 0.96 in the logarithm, against a bar of 0.25 and 0.88 for predicting no change"}}, "start": "The layers began as they lie in a library's structure of the crystal, in space group 59, which a learned potential had relaxed. Their gap began at 3.47 Å. Once relaxed, they were pressed 1.2 Å closer and relaxed again, which led to the same energy, within 0.002 J/m².", "spins": "The calculation has no spin polarisation, since parallel spins didn't lower the energy of one layer, as it began, by over 5 meV a cell.", "k_mesh": [14, 13], "values": {"normal_stiffness_GPa_per_nm": 37.1, "breathing_mode_per_cm": 20.4, "breathing_mode_share_of_rigid_motion": 1.0, "shear_stiffness_GPa_per_nm": 14.1, "shear_modes_per_cm": [11.3, 13.5], "gap_between_outermost_nuclei_angstrom": 3.172, "nearest_atoms": "I–I", "nearest_distance_angstrom": 4.22, "work_of_separation_J_per_m2": 0.246, "rigid_pull_angstrom_and_J_per_m2": [[-0.359, 0.0348], [-0.179, 0.0074], [0.001, 0.0], [0.181, 0.0056], [0.361, 0.019], [0.541, 0.0365], [0.721, 0.0558], [0.901, 0.0751], [1.081, 0.0935]], "one_layer_as_it_lies_in_the_joint": {"method": "HSE06 plus r²SCAN's spin–orbit shift", "band_gap_eV": 2.17}, "bilayer": {"method": "HSE06 plus r²SCAN's spin–orbit shift", "band_gap_eV": 2.1}}, "structure_before_relaxing": {"lattice_angstrom": [[3.7731, 0.0, 0.0], [0.0, 4.1507, 0.0], [0.0, 0.0, 30.24]], "symbols": ["Zr", "I", "N", "Zr", "N", "I", "Zr", "I", "N", "Zr", "N", "I"], "positions_angstrom": [[0.0, 2.075, 9.403], [1.887, 2.075, 7.098], [0.0, 0.0, 10.003], [1.887, 0.0, 11.082], [1.887, 2.075, 10.482], [0.0, 0.0, 13.387], [0.0, 2.075, 19.158], [1.887, 2.075, 16.853], [0.0, 0.0, 19.758], [1.887, 0.0, 20.837], [1.887, 2.075, 20.237], [0.0, 0.0, 23.142]], "layer": [0, 0, 0, 0, 0, 0, 1, 1, 1, 1, 1, 1]}, "structure": {"lattice_angstrom": [[3.7463, 0.0, 0.0], [0.0, 4.099, 0.0], [0.0, 0.0, 30.24]], "symbols": ["Zr", "I", "N", "Zr", "N", "I", "Zr", "I", "N", "Zr", "N", "I"], "positions_angstrom": [[0.0, 2.05, 9.519], [1.873, 2.05, 7.217], [0.0, 0.0, 10.144], [1.873, 0.0, 11.231], [1.873, 2.05, 10.607], [0.0, 0.0, 13.534], [0.0, 2.05, 19.008], [1.873, 2.05, 16.705], [0.0, 0.0, 19.632], [1.873, 0.0, 20.72], [1.873, 2.05, 20.095], [0.0, 0.0, 23.022]], "layer": [0, 0, 0, 0, 0, 0, 1, 1, 1, 1, 1, 1]}, "run_times": ["r²SCAN+rVV10 single points (6 atoms): 11 s on 4 vCPUs (AMD EPYC).", "r²SCAN+rVV10 single points (6 atoms): 21 s on 16 vCPUs (Intel Xeon).", "r²SCAN+rVV10 relaxation of the lattice in the DFT code, 2 runs (12 atoms): 139 to 188 s each on 16 vCPUs (AMD EPYC, Intel Xeon).", "r²SCAN+rVV10 relaxation (12 atoms): 21 s on 16 vCPUs (AMD EPYC).", "r²SCAN+rVV10 relaxation, 2 runs (6 atoms): 20 s each on 4 vCPUs (AMD EPYC).", "r²SCAN+rVV10 single points, 7 runs (12 atoms): 104 to 444 s each on 16 vCPUs (AMD EPYC, Intel Xeon).", "r²SCAN+rVV10 band edges, 4 runs (6 to 12 atoms): 6 to 16 s each on 16 vCPUs (AMD EPYC, Intel Xeon).", "r²SCAN spin–orbit band edges, 2 runs (6 to 12 atoms): 92 to 115 s each on 16 vCPUs (AMD EPYC, Intel Xeon).", "HSE06 band edges, 2 runs (6 to 12 atoms): 33 to 103 s each on 16 vCPUs (AMD EPYC)."]}